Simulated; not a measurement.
{"formula": "Zr4FeZn", "space_group": "P4/mcc", "property": "plasma frequency and Fermi velocity", "method": {"name": "r²SCAN", "program": "The DFT code and BoltzTraP2 26.3.1", "known_error": "In our tests on 28 metals, its plasma frequencies missed the measured ones by 13% in the median and were mostly too high, most of all in the magnets Fe and FeSn, at 1.7 and 2.6 times the measured."}, "notes": ["BoltzTraP2 interpolated the bands from 792 irreducible k-points. The sums over the Fermi surface are at 300 K, without spin–orbit coupling. The plasma frequency is Drude's, unscreened. All electrons are taken to have one mean free path λ, which isn't calculated. Correlations that make electrons heavier are left out.", "These are the figures of the magnetic order that is given, and can change much with that order.", "The remaining notes are on the crystal's structure and ground state.", "r²SCAN puts the magnetic metals Cr, Fe and Co too low in energy beside many of their compounds, so one that has been made can seem unstable, most of all where that element is among its competing phases.", "r²SCAN can give a metal moments that are too large, or that the real one lacks, and can choose the wrong order."], "values": {"plasma_frequency_eV": 1.98, "rms_fermi_velocity_1e5_m_per_s": 1.67, "resistivity_times_mean_free_path_1e-16_ohm_m2": 24.4, "lowest_plasma_frequency_eV": 1.86, "highest_plasma_frequency_eV": 2.2, "resistivity_times_mean_free_path_along_best_axis_1e-16_ohm_m2": 19.1, "resistivity_times_mean_free_path_along_worst_axis_1e-16_ohm_m2": 28.4}, "structure": {"cell": {"a": 6.673, "c": 5.288}, "sites": [["Zr", "8m", 0.1514, 0.331, 0], ["Fe", "2a", 0, 0, 0.25], ["Zn", "2c", 0.5, 0.5, 0.25]], "relaxed_in": "r²SCAN", "starting_structure": "a calculated one from the Alexandria database"}, "ground_state": {"method": "r²SCAN", "program": "dft", "energy_above_hull_meV_per_atom": 57, "magnetic_order": "antiferromagnetic"}, "notes_on_the_results": {"notes": ["The plasma frequency is 1.86 eV in the ab plane and 2.20 along c, with a root mean square of 1.98. On their own k-mesh, these sums have 1.05 states per eV and atom at the Fermi level.", "The resistivity times λ is 28.4 × 10⁻¹⁶ Ω m² in the ab plane and 19.1 along c, with a harmonic mean of 24.4."]}, "run_times": {"this_property": ["r²SCAN single point with band energies, 11 runs (24 atoms, 192 k-points, spin-polarised): from 46 s (bands at 27 k-points) to 2.9 min (bands at 320 k-points) on 16 vCPUs (AMD EPYC), summing to 22 min.", "BoltzTraP2, band interpolation and Boltzmann transport, 5 runs (24 atoms, 38 bands): from 6 s (27 irreducible k-points) to 22 s (792 irreducible k-points) on 4 vCPUs (AMD EPYC), summing to 51 s.", "Together these used 5.9 vCPU-hours."]}}